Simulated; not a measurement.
{"series": "Loss of vtms from MCp(vtms)(CO) as a neutral molecule, in the gas", "what_changes": "the central atom, M", "about": "These values are gathered from the members' own records, and the series may have further members that aren't given here. A pair of members is compared in the methods that have both. The methods disagree on it if two put it in opposite orders, each by more than any stated margin, and it's otherwise too close to tell if one is within that margin. Signs are counted likewise. A percentage is null where the mean size is within the margin. Agreement between methods doesn't show that they're right.", "quantities": [{"quantity": "the reaction's enthalpy at 298 K, in kJ/mol", "methods_and_checks": ["Single points, in Gaussian bases, on PBE0-D3(BJ) structures, with shared vibrational and spin–orbit terms. CCSD(T) is in a triple-zeta basis, with MP2's correction to quadruple zeta. A member may never have been made. The check that follows covers only the members that are marked as within it. On 25 measured binding enthalpies of neutral ligands (mostly CO on transition metals, and amines and ethers on group 13), ωB97M-V is off by a mean of 13 kJ/mol (12%), and misses the marks that were set beforehand."], "members": [{"member": "CoCp(vtms)(CO)", "note": "It's within the check. ωB97M-V's reaction energy is 70 kJ/mol below CCSD(T)'s 167 (both electronic), so the main value is unsure. CCSD(T) is unsure for CoCp(CO), whose T1 diagnostic is 0.040. Its own record has more doubts.", "ωB97M-V": 88.4, "PBE0-D3(BJ)": 94.0, "r²SCAN-D4": 142.6, "ωB97M(2)": 265.3, "CCSD(T)": 158.5}, {"member": "RhCp(vtms)(CO)", "note": "The DFT code warned of RhCp(CO) in r²SCAN-D4 (changed spin), so that method's value is less sure. In ωB97M-V the triplet of RhCp(CO) is only 9 kJ/mol higher, which is too little to be sure of its spin.", "ωB97M-V": 194.2, "PBE0-D3(BJ)": 207.9, "r²SCAN-D4": 213.9, "ωB97M(2)": 221.4, "CCSD(T)": 215.4}, {"member": "IrCp(vtms)(CO)", "note": "In ωB97M-V the broken-symmetry singlet (a mixture of spins, with ⟨S²⟩ = 0.63 in ωB97M-V) of IrCp(CO) is only 8 kJ/mol higher, which is too little to be sure of its spin.", "ωB97M-V": 253.2, "PBE0-D3(BJ)": 262.2, "r²SCAN-D4": 250.7, "ωB97M(2)": 280.6, "CCSD(T)": 268.3}], "agreement": {"margin": 4.0, "all methods": {"on_each_member's_sign": {"agree": 3, "disagree": 0}, "on_each_pair's_order": {"agree": 2, "disagree": 1}}, "PBE0-D3(BJ) against ωB97M-V": {"on_each_member's_sign": {"agree": 3, "disagree": 0}, "on_each_pair's_order": {"agree": 3, "disagree": 0}, "mean_difference": 9.43, "mean_absolute_difference_as_percent_of_the_mean_size": 5.3, "mean_absolute_difference_in_changes_between_members_as_percent_of_their_mean_size": 4.9}, "r²SCAN-D4 against ωB97M-V": {"on_each_member's_sign": {"agree": 3, "disagree": 0}, "on_each_pair's_order": {"agree": 3, "disagree": 0}, "mean_difference": 23.8, "mean_absolute_difference_as_percent_of_the_mean_size": 14.3, "mean_absolute_difference_in_changes_between_members_as_percent_of_their_mean_size": 34.4}, "ωB97M(2) against ωB97M-V": {"on_each_member's_sign": {"agree": 3, "disagree": 0}, "on_each_pair's_order": {"agree": 2, "disagree": 1}, "mean_difference": 77.2, "mean_absolute_difference_as_percent_of_the_mean_size": 43.2, "mean_absolute_difference_in_changes_between_members_as_percent_of_their_mean_size": 90.8}, "CCSD(T) against ωB97M-V": {"on_each_member's_sign": {"agree": 3, "disagree": 0}, "on_each_pair's_order": {"agree": 3, "disagree": 0}, "mean_difference": 35.5, "mean_absolute_difference_as_percent_of_the_mean_size": 19.9, "mean_absolute_difference_in_changes_between_members_as_percent_of_their_mean_size": 33.4}}}]}